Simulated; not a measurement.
{"formula": "Y3In5O12", "space_group": "Ia-3d", "property": "lattice thermal conductivity", "of": {"temperature_K": 600}, "method": {"name": "the phonons' Boltzmann equation with three-phonon, four-phonon and isotope scattering, and wave-like tunnelling between branches, on forces from r²SCAN", "program": "The DFT code, phono3py 4.13 and FourPhonon 1.3, with our own scripts for the force constants", "known_error": "In our tests near 300 K, some in PBEsol, crystals that were too anharmonic for this method or had imaginary modes came out at 0.3 to 4 times the measured value."}, "notes": ["The crystal is taken as perfectly ordered, and any mixing of its elements on one kind of site, as in a solid solution, would usually lower the conductivity, and greatly if their masses differ widely.", "An element's sites are numbered in the order in which the structure lists them.", "Wavevectors q are in the reciprocal axes of the conventional cell.", "The remaining notes are on the crystal's structure and ground state.", "The gap of an oxide of Zn, Cd, In or tetravalent Sn in r²SCAN is often half the real one."], "caution": "Some of these results are doubtful; see the notes after them.", "structure": {"cell": {"a": 13.002}, "sites": [["Y", "24c", 0.125, 0, 0.25], ["In", "16a", 0, 0, 0], ["In", "24d", 0.375, 0, 0.25], ["O", "96h", 0.0208, 0.064, 0.6525]], "relaxed_in": "r²SCAN", "starting_structure": "a calculated one from the Alexandria database"}, "values": {"conductivity_W_per_m_K": null}, "ground_state": {"method": "r²SCAN", "program": "dft", "energy_above_hull_meV_per_atom": 105, "magnetic_order": "none"}, "notes_on_the_results": {"notes": ["The conductivity isn't settled, since at 600 K the calculated widths of its phonons are on average 10.6% of their frequencies, and we trust this perturbation theory only up to 8%. The fitted force constants give no imaginary phonon.", "The solution itself came to 1.44 W/(m K), as a mean over directions. That and the figures below may be far off, and count as no values. In our tests, crystals that were too anharmonic mostly came out at 0.4 to 0.9 times their measured conductivities, but CuI at 4 times. The force constants were fitted to the forces in 18 randomly displaced supercells, with Born charges found by perturbation theory with r²SCAN.", "The heat capacity is 2.84 MJ/(m³ K). In displacements as large as classical thermal motion's, the cubic forces are 24% of the harmonic ones. The strongest bonds set that figure, which says little of a loosely held atom. Over all the modes, most of which carry little heat, the phonons' widths are on average 10.6% of their frequencies. Four-phonon collisions make 9% of the scattering of those that carry the heat.", "Half of the heat is carried by phonons below 42 cm⁻¹, and nine tenths below 151, in a spectrum that reaches 685. Half is carried by free paths of over 14 nm, in modes that hold 0.25% of the heat capacity. Half is carried by phonons that are faster than 2.7 km/s, and half by those that live longer than 4.5 ps. These medians follow whichever modes still carry the heat, so more scattering can raise them.", "By frequency, in steps of 50 cm⁻¹ from zero, the shares of the heat are 68, 17, 5, 3, 1 and 1%, with 5% above 300. By branch, counted from the lowest at each wavevector, the first 6 carry 26, 26, 20, 1, 1 and 1%, and the other 234 together 25%.", "These are the 8 modes with the largest shares of the heat on this mesh of 125 wavevectors, each with its number of equivalent wavevectors, its frequency, speed and lifetime, and their joint share: branch 3 at q = (1/5, 1/5, 0), ×12, 42 cm⁻¹, 5.6 km/s, 5.1 ps, 18.2%; branch 1 at q = (1/5, 1/5, 0), ×12, 21 cm⁻¹, 2.9 km/s, 15 ps, 14.2%; branch 2 at q = (1/5, 1/5, 0), ×12, 22 cm⁻¹, 2.9 km/s, 13 ps, 12.6%; branch 2 at q = (2/5, 1/5, 1/5), ×24, 37 cm⁻¹, 2.7 km/s, 5.1 ps, 6.2%; branch 1 at q = (2/5, 1/5, 1/5), ×24, 36 cm⁻¹, 2.6 km/s, 4.2 ps, 5.0%; branch 2 at q = (2/5, 0, 0), ×6, 30 cm⁻¹, 2.7 km/s, 7.1 ps, 2.5%; branch 1 at q = (2/5, 0, 0), ×6, 30 cm⁻¹, 2.7 km/s, 7.1 ps, 2.5%; branch 2 at q = (3/5, 1/5, 0), ×24, 45 cm⁻¹, 2.1 km/s, 2.8 ps, 1.9%. The modes nearest Γ also stand for the longer waves that the mesh misses, so their shares, and those of the lowest frequencies, depend on the mesh.", "It would be 4% higher without four-phonon scattering, 1% higher with one isotope of each element, and the same by relaxation times. Tunnelling between modes gives 60% of it, or 0.87 W/(m K), which is left out of the shares of the heat above. Our own correction for the longest sound waves, which phono3py's mesh samples poorly, gives 8% of the conductivity. In grains of 100 nm, whose walls scatter every phonon, it is 1.33 W/(m K), or 92% as much. That includes 0.87 W/(m K) of tunnelling, which was calculated again with the walls' scattering added to the modes' widths. Of the heat in those grains, tunnelling aside, half is carried below 42 cm⁻¹ and nine tenths below 178, and the lowest three branches carry 67%. Tunnelling isn't calculated again for the mean values without four-phonon scattering and with one isotope of each element, but is held at 0.87 W/(m K).", "By the fitted force constants, the lowest optical mode at Γ is 61 cm⁻¹, with 80% of its kinetic energy on In (52% on In2 and 28% on In1) and 15% on O; and the lowest mode of the waves that double the cell, at N, is 48 cm⁻¹, moving the atoms mostly across the wavevector, with 68% of its kinetic energy on In (44% on In2 and 24% on In1), 17% on Y and 15% on O. A mode can be low because its atoms are heavy, so these shares needn't show which atom is held most loosely.", "At 600 K its phonons are strongly damped. Heat then also shifts their frequencies, which is left out, and can change the value by a third or more.", "A separate calculation of its harmonic spectrum, by frozen waves, found no imaginary mode at its own wavevectors."]}, "run_times": {"this_property": ["Drawing of randomly displaced supercells: 5 s on 4 vCPUs (Intel Xeon).", "r²SCAN single point, 22 runs: from 39 s (240 atoms, 2 k-points) to 3.6 min (400 atoms, 2 k-points) on 16 vCPUs, summing to 31 min.", "r²SCAN DFPT permittivity and Born charges with their ground state (80 atoms, 3×3×3 k-mesh, further k-points of its own for the field's response): 2.0 min on 16 vCPUs (Intel Xeon).", "phono3py and FourPhonon, phonon Boltzmann transport with three-phonon scattering and randomly sampled four-phonon processes, after a fit of force constants to given forces (80 atoms, 125 three-phonon q-points): 11 min on 32 vCPUs (Intel Xeon).", "Together these used 15 vCPU-hours."]}}